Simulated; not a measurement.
{"formula": "LaTe2", "space_group": "Pma2", "property": "relaxed structure and formation energy", "method": {"name": "r²SCAN+rVV10", "program": "dft"}, "notes": ["A learned potential took the relaxation's first steps, and DFT finished it. No distortion of lower symmetry was looked for, except any that an order of spins or orbitals brings, so the crystal may be unstable against one.", "The values with spin–orbit coupling rest on a further run, with no atom moved. All the others leave it out.", "The hull is built from a list of measured and predicted phases of these elements, in the same method. Most of those were relaxed by a learned potential and then loosely by DFT, which in a few left the potential's cell as it was.", "A label such as La1 counts that element's sites, in the structure's order.", "The formation energy is relative to double hcp La and trigonal Te."], "caution": "Some of these results are doubtful; see the notes after them.", "values": {"formation_energy_eV_per_atom": -1.641, "energy_above_hull_meV_per_atom": 0, "cohesive_energy_eV_per_atom": 4.72, "band_gap_eV": 0.0, "states_at_fermi_level_per_eV_per_atom": 0.09, "unenhanced_sommerfeld_coefficient_mJ_per_K2_per_mol_of_atoms": 0.22, "density_g_per_cm3": 6.81, "volume_Å3_per_atom": 32.03, "magnetic_order": "none", "formation_energy_with_spin_orbit_eV_per_atom": -1.637, "band_gap_with_spin_orbit_eV": 0.0, "states_at_fermi_level_with_spin_orbit_per_eV_per_atom": 0.1, "dimensions_of_bonding": 3, "is_polar": true, "nearest_neighbours_Å": {"Te–Te": 3.05, "La–Te": 3.27}, "neighbours": {"La1": "9 Te at 3.31 to 3.41 Å", "La2": "9 Te at 3.27 to 3.50 Å", "Te1": "5 La (2 at 3.27, 1 at 3.31 and 2 at 3.42 Å)", "Te2": "4 Te (2 at 3.05 and 2 at 3.42 Å) and 4 La (2 at 3.39 and 2 at 3.41 Å)", "Te3": "5 La (1 at 3.31, 2 at 3.33 and 2 at 3.36 Å)", "Te4": "4 Te (2 at 3.05 and 2 at 3.42 Å) and 4 La (1 at 3.29, 2 at 3.41 and 1 at 3.50 Å)"}, "lowest_mixture_of_other_formulas": [{"formula": "La6Te11", "space_group": "C222", "share_of_atoms": 0.708, "formation_energy_eV_per_atom": -1.717, "structure_is_from": "our own calculations"}, {"formula": "La2Te5", "space_group": "Cmcm", "share_of_atoms": 0.292, "formation_energy_eV_per_atom": -1.419, "structure_is_from": "the Materials Project"}], "energy_above_that_mixture_meV_per_atom": -11}, "measured": ["Measured at an unlisted temperature, in space group Pc: a = 9.190 Å, b = 9.107 Å, c = 9.070 Å and β = 90.04° (Stöwe, Journal of Solid State Chemistry 149, 155, 2000; COD 1521989). The relaxed volume is 1.3% larger. The relaxed crystal is more symmetric than the measured one: its cell's shape differs by strains of up to 0.4%, and its atoms are displaced by up to 0.12 Å. The measured crystal has twice as many atoms in its primitive cell.", "Measured on LaTe2 (Fe2As structure, P4/nmm): density 6.82 g/cm³.", "Measured on LaTe2 (P4/nmm): volume 31.74 Å³/atom (diffraction)."], "structure": {"cell": {"a": 9.174, "b": 4.558, "c": 9.192}, "sites": [["La", "2a", 0, 0, 0], ["La", "2c", 0.25, 0.4763, 0.453], ["Te", "2a", 0, 0, 0.36], ["Te", "2b", 0, 0.5, 0.7277], ["Te", "2c", 0.25, 0.4941, 0.0931], ["Te", "2c", 0.25, 0.9426, 0.7263]], "relaxed_in": "r²SCAN+rVV10", "before_relaxation": {"source": "a measured one from the Crystallography Open Database", "space_group": "Pc", "cell": {"a": 9.19, "b": 9.107, "c": 9.07, "beta": 90.04}, "sites": [["La", "2a", 0, 0.0038, 0], ["La", "2a", 0.0007, 0.4962, 0.4838], ["La", "2a", 0.4522, 0.2496, 0.2422], ["La", "2a", 0.4521, 0.2502, 0.7423], ["Te", "2a", 0.0943, 0.2496, 0.2429], ["Te", "2a", 0.0946, 0.2497, 0.7428], ["Te", "2a", 0.3613, 0.0009, 0.9944], ["Te", "2a", 0.361, 0.4991, 0.4888], ["Te", "2a", 0.7264, 0.2579, 0.9906], ["Te", "2a", 0.7267, 0.498, 0.2228], ["Te", "2a", 0.728, 0.0006, 0.762], ["Te", "2a", 0.7276, 0.238, 0.4881]]}}, "notes_on_the_results": {"notes": ["The states at the Fermi level are averaged over about 0.1 eV. Its bands overlap so little that this average may be what gives it most of them, so they and the Sommerfeld coefficient are only rough.", "The crystal's relaxation began in space group Pc with 24 atoms in the primitive cell, and ended within 0.03 Å of the higher symmetry of space group Pma2.", "Through its 9 Te, each La shares faces with 4 La, edges with 8 La, and corners with 4 La.", "Another structure of this formula, one from the Materials Project in space group P4bm, is level with the crystal, and has nearly the same volume.", "The relaxed crystal is itself among the listed phases, one from the Materials Project, and the Materials Project or the COD lists a sample in its space group.", "No lower state came from starting with parallel spins.", "It has no gap, as the valence and conduction bands overlap, by at least 0.14 eV.", "With spin–orbit coupling it has no gap, as the valence and conduction bands overlap by at least 0.15 eV. Without it there is none, as they overlap by at least 0.14 eV. The two overlaps come from different k-points, so a change in them needn't all be the coupling's.", "Its bands, in r²SCAN+rVV10, touch or overlap only slightly, and that functional can close a real gap."], "on_the_method": {"known_error": "On compounds with a large volume per atom in our tests, it missed measured formation enthalpies by 0.06 eV per atom and volumes by 1.7% on average. Its competing phases and elements may have used any of our builds. Put on one zero, their energies agreed within 0.13 meV per atom in nine of ten, but about one magnetic run in fifty ended in another state."}}, "run_times": {"relaxation_and_ground_state": ["The learned potential PET-MAD, first guess at the structure, which DFT may not use (24 atoms): 10 s on 4 vCPUs (AMD EPYC).", "r²SCAN+rVV10 single point, 8 runs: from 11 s (12 atoms, 90 k-points, spin-polarised, light settings) to 37 s (24 atoms, 54 k-points, spin-polarised, light settings) on 16 vCPUs (AMD EPYC), summing to 3.1 min.", "r²SCAN+rVV10 single point, 3 runs (12 atoms): from 18 s (90 k-points, light settings) to 37 s (96 k-points) on 4 vCPUs (AMD EPYC), summing to 75 s.", "r²SCAN+rVV10 relaxation, 6 runs: from 17 s (12 atoms, 60 k-points, 6 steps) to 2.4 min (24 atoms, 64 k-points, 10 steps) on 16 vCPUs (AMD EPYC), summing to 6.7 min.", "r²SCAN+rVV10 single point with band energies, 4 runs (12 atoms, 72 k-points): from 11 s (bands at 22 k-points) to 42 s (bands at 349 k-points) on 16 vCPUs (AMD EPYC), summing to 90 s.", "r²SCAN+rVV10 single point with density of states (12 atoms, 72 k-points, 576-point k-mesh for the density of states): 22 s on 16 vCPUs (AMD EPYC).", "r²SCAN+rVV10+SOC single point with density of states (12 atoms, 72 k-points, 576-point k-mesh for the density of states): 84 s on 16 vCPUs (AMD EPYC).", "r²SCAN+rVV10+SOC single point with band energies (12 atoms, 72 k-points, bands at 15 k-points): 45 s on 16 vCPUs (AMD EPYC).", "Together these used 3.8 vCPU-hours."]}}